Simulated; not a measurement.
{"formula": "GaAlSe3", "space_group": "Cc", "property": "Seebeck coefficient against doping and temperature", "of": {"carriers": "electrons"}, "method": {"name": "Boltzmann equation at a constant relaxation time, on r²SCAN's bands with spin–orbit coupling and without rVV10", "program": "The DFT code and BoltzTraP2 26.3.1", "known_error": "In our only tests with gaps over 1 eV in r²SCAN, on three oxides and TiCoSb, whose gaps reach 2.2 eV, it fell short of all 14 measured coefficients, typically by a third."}, "notes": ["BoltzTraP2 interpolated the bands from 385 k-points that symmetry leaves distinct, and misses further points near the edges by about 1 meV.", "Each mass is that of one parabolic band with as many electrons and the same conductivity or Seebeck coefficient.", "The values without an axis are for grains of all orientations side by side. In so low a symmetry the axes are the conductivity's principal ones, which are found anew at each doping and temperature.", "While one sign of carrier conducts, the coefficient depends on how the relaxation time changes with energy, and not on its length. The second set of values has scattering in proportion to the density of states, which in doped crystals missed measurements by more, nearly always falling short, and sometimes had the wrong sign.", "The highest power factor is sought among the dopings of 10¹⁷ to 10²¹ per cm³ that give the coefficient the carriers' own sign, and leave the Fermi level within 0.5 eV of the gap.", "Doping only moves the Fermi level in the static crystal's bands, which is crude at 10²¹ per cm³. Phonon drag and polarons are left out, and whether the crystal can be so doped or so heated isn't calculated.", "The remaining notes are on the crystal's structure and ground state.", "The gap in r²SCAN+rVV10 is typically 20 to 30% too narrow, by our tests."], "structure": {"cell": {"a": 6.671, "b": 11.716, "c": 6.65, "beta": 108.49}, "sites": [["Ga", "4a", 0, 0.2474, 0], ["Al", "4a", 0.0306, 0.4149, 0.5039], ["Se", "4a", 0.3705, 0.0779, 0.6206], ["Se", "4a", 0.3886, 0.2572, 0.1124], ["Se", "4a", 0.3965, 0.4163, 0.6419]], "relaxed_in": "r²SCAN+rVV10", "starting_structure": "a calculated one, made by putting other elements into a structure from the Materials Project or the Crystallography Open Database and relaxing it with the learned potential PET-OMat"}, "values": {"net_doping_per_cm3": [1e+18, 1e+19, 1e+20, 1e+21], "seebeck_coefficient_microvolt_per_K": {"300 K": [-436, -245, -93, -26], "600 K": [-539, -343, -165, -51], "900 K": [-601, -404, -217, -76]}, "seebeck_coefficient_with_scattering_by_density_of_states_microvolt_per_K": {"300 K": [-369, -184, -50, 3], "600 K": [-467, -272, -101, -7], "900 K": [-525, -328, -144, -17]}, "seebeck_coefficient_by_axis_microvolt_per_K": {"best conducting": {"300 K": [-438, -247, -97, -34], "600 K": [-546, -350, -174, -62], "900 K": [-612, -415, -229, -86]}, "second": {"300 K": [-434, -243, -90, -11], "600 K": [-532, -336, -156, -27], "900 K": [-587, -390, -201, -54]}, "third": {"300 K": [-433, -242, -87, -10], "600 K": [-527, -331, -150, -27], "900 K": [-581, -384, -195, -60]}}, "conductivity_over_relaxation_time_1e18_per_ohm_m_s": {"300 K": [0.085, 0.85, 8.0, 54], "600 K": [0.079, 0.79, 7.5, 51], "900 K": [0.071, 0.71, 6.8, 48]}, "conductivity_over_relaxation_time_by_axis_1e18_per_ohm_m_s": {"best conducting": {"300 K": [0.14, 1.4, 13, 110], "600 K": [0.13, 1.3, 13, 110], "900 K": [0.12, 1.2, 12, 99]}, "second": {"300 K": [0.068, 0.67, 6.2, 32], "600 K": [0.061, 0.61, 5.6, 30], "900 K": [0.052, 0.52, 4.9, 27]}, "third": {"300 K": [0.051, 0.51, 4.6, 20], "600 K": [0.045, 0.45, 4.1, 19], "900 K": [0.038, 0.37, 3.4, 18]}}, "fermi_level_above_the_conduction_band_bottom_eV": {"300 K": [-0.06, 0.01, 0.11, 0.39], "600 K": [-0.19, -0.06, 0.09, 0.38], "900 K": [-0.34, -0.16, 0.04, 0.36]}, "conductivity_mass_in_electron_masses": {"300 K": [0.33, 0.33, 0.35, 0.53], "600 K": [0.36, 0.36, 0.38, 0.55], "900 K": [0.39, 0.4, 0.42, 0.59]}, "seebeck_mass_in_electron_masses": {"300 K": [0.64, 0.65, 0.71, 0.87], "600 K": [0.71, 0.72, 0.76, 0.86], "900 K": [0.77, 0.77, 0.8, 0.88]}, "highest_power_factor_over_relaxation_time_1e10_W_per_m_K2_s": {"300 K": 7.1, "600 K": 21, "900 K": 37}, "doping_at_that_power_factor_per_cm3": {"300 K": 6e+19, "600 K": 2e+20, "900 K": 3e+20}, "seebeck_coefficient_at_that_power_factor_microvolt_per_K": {"300 K": -117, "600 K": -125, "900 K": -143}, "gap_of_these_bands_eV": 1.96}, "ground_state": {"method": "r²SCAN+rVV10", "program": "dft", "energy_above_hull_meV_per_atom": 5, "magnetic_order": "none"}, "notes_on_the_results": {"notes": ["The bands have a gap of 1.96 eV, against a gap of 2.00 eV without spin–orbit coupling.", "Within 0.3 eV of their bottom, the conduction bands have minima at a point near k = (0.35, 0.99, −0.35) (2 valleys) and at Γ (one valley, 0.04 eV higher). Here k is in the reciprocal axes of the conventional cell. Valleys with a barrier of under 15 meV between them count as one."]}, "run_times": {"this_property": ["r²SCAN single point, 2 runs (10 atoms): 20 s (36 k-points) and 28 s (180 k-points) on 4 vCPUs.", "r²SCAN single point with band energies (10 atoms, 36 k-points, bands at 98 k-points): 14 s on 16 vCPUs (AMD EPYC).", "r²SCAN single point with band energies (10 atoms, 36 k-points, bands at 32 k-points): 23 s on 4 vCPUs (AMD EPYC).", "r²SCAN+SOC single point with band energies, 3 runs (10 atoms, 36 k-points): from 17 s (bands at 55 k-points) to 2.1 min (bands at 177 k-points) on 16 vCPUs, summing to 3.9 min.", "BoltzTraP2, band interpolation and Boltzmann transport (10 atoms, 16 bands, 385 irreducible k-points): 9 s on 4 vCPUs (AMD EPYC).", "BoltzTraP2, band interpolation and search for valleys (10 atoms, 16 bands, 385 irreducible k-points): 5 s on 4 vCPUs (AMD EPYC).", "Together these used 72 vCPU-minutes."]}}